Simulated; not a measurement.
{"formula": "Zn3Ni4Sb2O12", "space_group": "C2/c", "property": "refractive index and optical absorption", "method": {"name": "r²SCAN+U by independent particles, moved to HSE06's gap, without excitons, local fields, phonons or spin–orbit coupling", "program": "dft", "known_error": "We have no test on magnets, and in our tests on 54 other crystals with direct gaps over 1.2 eV, it missed the refractive index measured below the gap by 3% on average."}, "notes": ["In a magnet one shift for all transitions is crude, and those within an ion's own shell, which colour many such crystals, are missing. If p, d or f levels of Sb form a band edge, spin–orbit coupling mixes them, which can brighten a weak or forbidden transition, though not one that parity forbids, and can shrink the spread between polarisations.", "The onsets share the error of HSE06's gap. In our tests on 44 magnetic insulators of 3d metals, HSE06 missed the measured gap, mostly an edge of absorption, by 0.7 eV on average, and was usually too wide.", "The remaining notes are on the crystal's structure and ground state.", "In our tests on oxides of divalent Mn or Ni, the gap in r²SCAN with a U was mostly too narrow, by up to 1.8 eV.", "r²SCAN+U can choose the wrong magnetic order, or give one to a crystal that really has none."], "structure": {"cell": {"a": 8.542, "b": 8.547, "c": 13.334, "beta": 107.25}, "sites": [["Zn", "4e", 0, 0.8615, 0.25], ["Zn", "8f", 0.1568, 0.3587, 0.5759], ["Ni", "4a", 0, 0, 0], ["Ni", "4c", 0.25, 0.25, 0], ["Ni", "8f", 0.08, 0.2428, 0.1631], ["Sb", "8f", 0.1734, 0.4946, 0.3368], ["O", "8f", 0.0175, 0.2342, 0.0072], ["O", "8f", 0.0737, 0.4929, 0.1752], ["O", "8f", 0.0981, 0.0011, 0.1672], ["O", "8f", 0.1575, 0.2643, 0.328], ["O", "8f", 0.1762, 0.2743, 0.8362], ["O", "8f", 0.2471, 0.4975, 0.9909]], "relaxed_in": "r²SCAN+U (U = 2.4 eV on Ni)", "starting_structure": "a calculated one from the Materials Project"}, "values": {"refractive_index_at_long_wavelengths": 1.98, "electronic_permittivity": 3.91, "refractive_index_at_589_nm": 2.03, "refractive_index_at_589_nm_by_polarisation": {"at 32° from c": 2.01, "along b": 2.03, "at 50° from a": 2.05}, "birefringence_at_long_wavelengths": 0.038, "birefringence_at_589_nm": 0.042, "abbe_number": null, "onset_of_direct_absorption_at_1_per_μm_eV": 3.3, "onset_above_band_gap_eV": 1.2, "onset_of_direct_absorption_at_10_per_μm_eV": 4.56, "direct_absorption_at_589_nm_per_μm": 0, "efficiency_of_an_ideal_solar_cell_0.5_μm_thick_by_direct_absorption_percent": 3.2}, "ground_state": {"method": "r²SCAN+U", "program": "dft", "energy_above_hull_meV_per_atom": 0, "magnetic_order": "antiferromagnetic"}, "notes_on_the_results": {"notes": ["Every transition is moved up by 1.03 eV, which makes the least direct gap 2.10 eV, as in HSE06. That is also its band gap.", "The transition across r²SCAN+U's least direct gap, at Γ, is forbidden or nearly so: its Kane energy 2|p|²/m is under 0.01 eV. The first transition at that point whose mean Kane energy is 1 eV or more lies 1.58 eV higher.", "Direct absorption that is under 1 per μm, but can still matter in a thick piece, begins at the least direct gap of 2.10 eV.", "Some polarisation reaches 1 per μm at 3.27 eV, and at 3.38 eV all of them do, a spread of 0.11 eV. The first polarisation lies at 30° from a and the last at 34° from c, 76° apart.", "Up to 9 eV, the mean ε₂, smoothed by 0.1 eV, has a peak of 3.2 at 7.3 eV.", "The mean index rises by 0.0425 from 656 to 486 nm, for an Abbe number of 24.3, which doesn't count, since the crystal absorbs at or near those wavelengths.", "Sunlight (AM1.5G) offers 12.5 mA/cm² above the band gap of 2.10 eV, of which a film 500 nm thick on a mirror, with no reflection at its front, absorbs 2.0. With only the radiative loss of a perfect absorber with that gap, a film's efficiency would be 3.2%."]}, "run_times": {"this_property": ["HSE06 single point with band energies (42 atoms, 18 k-points, bands at 4 k-points, spin-polarised): 72 s on 32 vCPUs (AMD EPYC).", "r²SCAN+U single point with independent-particle optics (42 atoms, 96 k-points, 148 empty bands, k·p interpolation between the k-points, spin-polarised): 32 min on one H100 GPU.", "r²SCAN+U single point with independent-particle optics (42 atoms, 96 k-points, 1 k-point for the optics, 92 empty bands, spin-polarised): 3.0 min on 16 vCPUs (AMD EPYC).", "Together these used 87 vCPU-minutes and 32 min of an H100."]}}